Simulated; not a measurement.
{"formula": "BaIn2As2", "space_group": "P6_3/mmc", "property": "relaxed structure and formation energy", "method": {"name": "r²SCAN+rVV10", "program": "dft"}, "notes": ["A learned potential took the relaxation's first steps, and DFT finished it. No distortion of lower symmetry was looked for, except any that an order of spins or orbitals brings, so the crystal may be unstable against one.", "The hull is built from a list of measured and predicted phases of these elements, in the same method. Most of those were relaxed by a learned potential and then loosely by DFT, which in a few left the potential's cell as it was.", "The formation energy is relative to bcc Ba, fcc In and grey As."], "caution": "Some of these results are doubtful; see the notes after them.", "values": {"formation_energy_eV_per_atom": -0.799, "energy_above_hull_meV_per_atom": 7, "cohesive_energy_eV_per_atom": 3.53, "band_gap_eV": 0.0, "states_at_fermi_level_per_eV_per_atom": 0.002, "unenhanced_sommerfeld_coefficient_mJ_per_K2_per_mol_of_atoms": 0.004, "density_g_per_cm3": 5.75, "volume_Å3_per_atom": 29.83, "magnetic_order": "none", "dimensions_of_bonding": 3, "is_polar": false, "nearest_neighbours_Å": {"In–As": 2.73, "Ba–As": 3.27}, "neighbours": {"Ba": "6 As at 3.27 Å [BaAs₆ octahedron, angles 82 to 98°]", "In": "3 As at 2.73 Å and 1 In at 2.78 Å [InAs₃, with angles of 104°]", "As": "3 In at 2.73 Å and 3 Ba at 3.27 Å"}, "lowest_mixture_of_other_formulas": [{"formula": "Ba2In5As5", "space_group": "Pnma", "share_of_atoms": 0.8, "formation_energy_eV_per_atom": -0.736, "structure_is_from": "the Materials Project"}, {"formula": "BaInAs", "space_group": "Pnma", "share_of_atoms": 0.2, "formation_energy_eV_per_atom": -1.016, "structure_is_from": "OQMD"}], "energy_above_that_mixture_meV_per_atom": -6}, "structure": {"cell": {"a": 4.306, "c": 18.577}, "sites": [["Ba", "2a", 0, 0, 0], ["In", "4f", "1/3", "2/3", 0.1751], ["As", "4f", "1/3", "2/3", 0.6146]], "relaxed_in": "r²SCAN+rVV10", "before_relaxation": {"source": "a calculated one, made by putting other elements into a structure from the Materials Project or the Crystallography Open Database and relaxing it with the learned potential PET-OMat", "space_group": "P6_3/mmc", "cell": {"a": 4.388, "c": 18.767}, "sites": [["Ba", "2a", 0, 0, 0], ["In", "4f", "1/3", "2/3", 0.1743], ["As", "4f", "1/3", "2/3", 0.6141]]}}, "notes_on_the_results": {"notes": ["The states at the Fermi level are averaged over about 0.1 eV. The mesh of k-points doesn't resolve so few, so they and the Sommerfeld coefficient are only rough.", "Through its 6 As, Ba shares edges with 6 Ba and 6 In, and corners with 6 In. Through its 3 As, In shares edges with 3 Ba, and corners with 3 Ba and 6 In (In–As–In 104°).", "The crystal lies 7 meV per atom above another structure of this formula, one built by analogy with a form of BaIn₂P₂, in space group P2_1/m. That structure has a formation energy of −0.805 eV per atom and 29.2 Å³ per atom, and is listed with 20 atoms in its primitive cell. On its own mesh of k-points, that structure's gap is 0.6 eV in r²SCAN+rVV10 (a full calculation, which looks between those k-points, may find it up to 1 eV narrower, or closed).", "The relaxed crystal is itself among the listed phases, one built by analogy with a form of SrIn₂As₂.", "No moments survive from a start with parallel spins.", "Any gap is under 0.05 eV, as the valence and conduction bands touch or nearly do. They are at most 0.01 eV apart.", "Its bands, in r²SCAN+rVV10, touch or overlap only slightly, and that functional can close a real gap."], "on_the_method": {"known_error": "On compounds with a large volume per atom in our tests, it missed measured formation enthalpies by 0.06 eV per atom and volumes by 1.7% on average. Its competing phases and elements may have used any of our builds. Put on one zero, their energies agreed within 0.13 meV per atom in nine of ten, but about one magnetic run in fifty ended in another state."}}, "run_times": {"relaxation_and_ground_state": ["r²SCAN+rVV10 single point, 4 runs (10 atoms): from 5 s (128 k-points, light settings) to 9 s (432 k-points) on 4 vCPUs (AMD EPYC), summing to 30 s.", "r²SCAN+rVV10 relaxation (10 atoms, 162 k-points, 5 steps): 14 s on 16 vCPUs (Intel Xeon).", "r²SCAN+rVV10 single point with band energies, 2 runs (10 atoms, 243 k-points): 9 s (bands at 245 k-points) and 17 s (bands at 90 k-points) on 16 vCPUs.", "r²SCAN+rVV10 single point with band energies, 3 runs (10 atoms, 243 k-points): from 9 s (bands at 22 k-points) to 14 s (bands at 24 k-points) on 4 vCPUs, summing to 37 s.", "Together these used 15 vCPU-minutes."]}}